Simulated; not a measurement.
{"formula": "Sr8RhAgAu2", "space_group": "P2/m", "property": "Mössbauer parameters", "of": {"nucleus": "197Au"}, "method": {"name": "r²SCAN", "program": "dft", "known_error": "Those of linear gold(I) were 11 to 38% too small, and those of square-planar gold(III) up to 1.9 mm/s off, most of all where the measured one is near zero."}, "notes": ["Spin–orbit coupling is left out, which can move the gradients at and beside Au. In our tests it moved some heavy elements' by next to nothing, and Bi's in Bi₂Se₃ by over half.", "The line was fitted to shifts from −1.47 to +2.45 mm/s, so one outside that range may be further off."], "structure": {"cell": {"a": 7.25, "b": 9.078, "c": 7.433, "beta": 90.44}, "sites": [["Sr", "2m", 0.2523, 0, 0.6861], ["Sr", "2n", 0.2723, 0.5, 0.6663], ["Sr", "4o", 0.228, 0.232, 0.1699], ["Rh", "1a", 0, 0, 0], ["Ag", "1b", 0, 0.5, 0], ["Au", "2l", 0.5, 0.2432, 0.5]], "relaxed_in": "r²SCAN", "starting_structure": "a calculated one from the Alexandria database"}, "values": {"sites": {"Au": {"isomer_shift_mm_per_s": null, "quadrupole_splitting_mm_per_s": -0.24, "Vzz_1e21_V_per_m2": -2.23, "asymmetry": 0.2, "Vzz_axis": "at 58° to its shortest bond (to Sr)"}}}, "ground_state": {"method": "r²SCAN", "program": "dft", "energy_above_hull_meV_per_atom": 24, "magnetic_order": "none"}, "notes_on_the_results": {"notes": ["The parameters are for atoms at rest. Velocities are for the γ ray of 77.3 keV. The splitting has the sign of eQVzz, for the ground level's tabulated quadrupole moment Q of +547 mb (Stone, IAEA, INDC(NDS)-0833, 2021).", "At Au the isomer shift comes out as +8.50 mm/s.", "At Au, a coarser mesh of k-points changes the quadrupole splitting by 0.05 mm/s.", "By Löwdin's projections in the DFT code, Au's d orbitals hold 9.70 electrons, and dxy + dx²−y² − (dxz + dyz)/2 − dz² is 0.00, with z along the axis of Vzz. These counts move charge from anions to cations, so they compare only between sites with like neighbours, and to about 0.03 electron. A positive imbalance makes Vzz more positive, but uneven p orbitals, which aren't counted, often outweigh it.", "The isomer shift is against a source in Pt, from the density at the nucleus by a straight line that is fitted to the measured shifts of 12 sites. It misses those by nearly a fifth of their range, so the shift isn't given as a value."]}, "run_times": {"this_property": ["r²SCAN single point with electric field gradients (12 atoms, 360 k-points): 2.6 min on 4 vCPUs (Intel Xeon).", "r²SCAN single point with electric field gradients on a coarser k-mesh as a check (12 atoms, 200 k-points): 1.8 min on 4 vCPUs (Intel Xeon).", "r²SCAN single point (12 atoms, 200 k-points): 26 s on 16 vCPUs (AMD EPYC).", "Together these used 25 vCPU-minutes."]}}